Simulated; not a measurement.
{"formula": "YbFe2Ge2", "space_group": "I4/mmm", "property": "magnetic ground state among collinear orders", "method": {"name": "r²SCAN", "program": "dft", "known_error": "On metals of V to Ni other than oxides and halides in our tests, it told rightly whether a magnet has a net moment or is an antiferromagnet in 82 of 96, made strong magnets' net moments 14% too large on average, and gave moments to 13 of 22 that have no magnetic order."}, "notes": ["The moments are spins alone, and a site's is that within a sphere whose radius is about 0.4 of its atom's shortest bond.", "The values with spin–orbit coupling rest on a further run, with no atom moved and the spins started along c. All the others leave it out.", "Moments that are too large can reverse the polarisation's sign, as they do in iron.", "r²SCAN binds trivalent Yb too weakly, by about 0.6 eV for each Yb atom beyond its usual error, and divalent YbCl₂ by 0.4, in our tests against measurement. It also puts Yb's filled 4f levels too high, which narrows the gap of a compound of divalent Yb or closes it. r²SCAN puts the magnetic metals Cr, Fe and Co too low in energy beside many of their compounds, so one that has been made can seem unstable, most of all where that element is among its competing phases.", "In our tests r²SCAN made most magnetic metals' net moments too large, a few by over half. A weak moment can be several times too large, and even a large one may not be real."], "caution": "Some of these results are doubtful; see the notes after them.", "values": {"magnetic_order": "ferromagnetic", "kind_of_order_is_decided_in_this_method": true, "net_moment_μB_per_formula_unit": 5.14, "magnetisation_T": 0.72, "site_moments_μB": {"Yb": -0.08, "Fe": 2.75, "Ge": -0.06}, "spin_polarisation_at_fermi_level_percent": -8, "with_spin_orbit": {"sizes_of_spin_moments_μB": {"Fe": 2.75}, "net_spin_moment_μB_per_formula_unit": 5.18}, "without_it_on_the_same_k_points": {"sizes_of_spin_moments_μB": {"Fe": 2.75}, "net_spin_moment_μB_per_formula_unit": 5.16}, "list_of_orders": [{"order": "parallel spins", "energy_meV_per_magnetic_atom": 0}, {"order": "spins opposed in none of the Fe–Fe pairs at 2.75 Å and all at 5.46 Å", "energy_meV_per_magnetic_atom": 10.0}, {"order": "spins opposed in 1/4 of the Fe–Fe pairs at 2.75 Å and none at 5.46 Å", "energy_meV_per_magnetic_atom": 44}, {"order": "spins opposed in half of the Fe–Fe pairs at 2.75 Å and half at 5.46 Å", "energy_meV_per_magnetic_atom": 71}, {"order": "spins opposed in all of the Fe–Fe pairs at 2.75 Å and none at 5.46 Å", "energy_meV_per_magnetic_atom": 193}]}, "structure": {"cell": {"a": 3.894, "c": 10.922}, "sites": [["Yb", "2a", 0, 0, 0], ["Fe", "4d", 0, 0.5, 0.25], ["Ge", "4e", 0, 0, 0.3859]], "relaxed_in": "r²SCAN", "starting_structure": "a calculated one from the Materials Project"}, "ground_state": {"method": "r²SCAN", "program": "dft", "energy_above_hull_meV_per_atom": 2}, "notes_on_the_results": {"notes": ["By their coarse meshes of k-points, the list's energies can be several meV off.", "The polarisation is averaged over about 0.1 eV, and is negative since it favours the minority spin.", "This is the lowest state found from ten collinear starts. The list's distances and energies, per Fe, are from rougher runs with fewer k-points, on the structure relaxed from parallel spins. With the two compared states relaxed and with the full k-points, the best other state lies 7.3 meV per Fe higher. The list leaves out further states, from +79 up.", "Spin–orbit coupling takes the ground state's density of states at the Fermi level from 0.94 to 1.44 per eV per atom. So large a change may come from a sharp peak, and is then unreliable."]}}